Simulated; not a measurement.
{"series": "A free film of a compound in the phase monoclinic (P2₁/c) with (110) faces, 8 layers of cations thick, at its crystal's own lattice, with 4 × (H2O taken up) on each face of the cell", "what_changes": "the compound", "about": "These values are gathered from the members' own records, and the series may have further members that aren't given here. A pair of members is compared in the methods that have both. The methods disagree on it if two put it in opposite orders, each by more than any stated margin, and it's otherwise too close to tell if one is within that margin. Signs are counted likewise. A percentage is null where the mean size is within the margin. Agreement between methods doesn't show that they're right.", "quantities": [{"quantity": "the mean surface energy of its two faces, against free H2O at 0 K, in J/m²", "methods_and_checks": ["Single points, in VASP unless another code is named, on r²SCAN+rVV10 structures that the learned potential PET-MAD searched, at 0 K with static nuclei. One-shot HSE06 is HSE06's energy and levels on r²SCAN+rVV10's orbitals, without self-consistency. r²SCAN+rVV10's adsorption energies of water, with no vibrations, against 10 heats measured on oxides' powders: 39% off on average (our mark is 25%), and 10 are too large in size; the changes between them are 59% off (mark 50%), and 26 of 33 go the right way. This missed our marks. r²SCAN+rVV10's adsorption energies of water and ammonia, with no vibrations, against 6 from thermal desorption off single faces of TiO2 and MgO: 24% off on average (our mark is 25%), and 5 are too large in size; the changes between them are 40% off (mark 50%), and 6 of 6 go the right way. This met our marks. r²SCAN+rVV10's surface energies with water, against 7 measured on powders: 62% off on average (our mark is 25%), and 0 are too large in size; the changes between them are 92% off (mark 50%), and 13 of 17 go the right way. This missed our marks. A search with twice the effort, from another seed, found a lower form, by over 0.02 J/m², in 3 of 34 films with an ending or moved ions that keep their phase. The largest gain was 0.09 J/m², or 8% of their mean surface energy. The records give the forms so found, but a film with no such start may have missed as much."], "members": [{"member": "HfO2", "note": "Some of its molecules are on no cation, and its levels depend on how those are turned, so they aren't compared.", "r²SCAN+rVV10": -0.656, "r²SCAN": -0.645, "PBEsol": -0.719, "LDA": -1.155, "one-shot HSE06": -0.469}, {"member": "ZrO2", "note": "Some of its molecules are on no cation, and its levels depend on how those are turned, so they aren't compared.", "r²SCAN+rVV10": -0.637, "r²SCAN": -0.622, "PBEsol": -0.686, "LDA": -1.103, "one-shot HSE06": -0.452}, {"member": "Hf0.5Zr0.5O2", "note": "Some of its molecules are on no cation, and its levels depend on how those are turned, so they aren't compared.", "r²SCAN+rVV10": -0.648, "r²SCAN": -0.634, "PBEsol": -0.703, "LDA": -1.131, "one-shot HSE06": -0.461}], "agreement": {"margin": 0.02, "all methods": {"on_each_member's_sign": {"agree": 3, "disagree": 0}, "on_each_pair's_order": {"agree": 0, "disagree": 0, "too_close_to_tell": 3}}, "r²SCAN against r²SCAN+rVV10": {"on_each_member's_sign": {"agree": 3, "disagree": 0}, "on_each_pair's_order": {"agree": 0, "disagree": 0, "too_close_to_tell": 3}, "mean_difference": 0.0133, "mean_absolute_difference_as_percent_of_the_mean_size": 2.1, "mean_absolute_difference_in_changes_between_members_as_percent_of_their_mean_size": null}, "PBEsol against r²SCAN+rVV10": {"on_each_member's_sign": {"agree": 3, "disagree": 0}, "on_each_pair's_order": {"agree": 0, "disagree": 0, "too_close_to_tell": 3}, "mean_difference": -0.0557, "mean_absolute_difference_as_percent_of_the_mean_size": 8.6, "mean_absolute_difference_in_changes_between_members_as_percent_of_their_mean_size": null}, "LDA against r²SCAN+rVV10": {"on_each_member's_sign": {"agree": 3, "disagree": 0}, "on_each_pair's_order": {"agree": 0, "disagree": 0, "too_close_to_tell": 3}, "mean_difference": -0.483, "mean_absolute_difference_as_percent_of_the_mean_size": 74.6, "mean_absolute_difference_in_changes_between_members_as_percent_of_their_mean_size": null}, "one-shot HSE06 against r²SCAN+rVV10": {"on_each_member's_sign": {"agree": 3, "disagree": 0}, "on_each_pair's_order": {"agree": 0, "disagree": 0, "too_close_to_tell": 3}, "mean_difference": 0.186, "mean_absolute_difference_as_percent_of_the_mean_size": 28.8, "mean_absolute_difference_in_changes_between_members_as_percent_of_their_mean_size": null}}}, {"quantity": "the film's energy over the compound's usual crystal, against free H2O at 0 K, in meV per cation", "methods_and_checks": ["Single points, in VASP unless another code is named, on r²SCAN+rVV10 structures that the learned potential PET-MAD searched, at 0 K with static nuclei. One-shot HSE06 is HSE06's energy and levels on r²SCAN+rVV10's orbitals, without self-consistency. r²SCAN+rVV10's adsorption energies of water, with no vibrations, against 10 heats measured on oxides' powders: 39% off on average (our mark is 25%), and 10 are too large in size; the changes between them are 59% off (mark 50%), and 26 of 33 go the right way. This missed our marks. r²SCAN+rVV10's adsorption energies of water and ammonia, with no vibrations, against 6 from thermal desorption off single faces of TiO2 and MgO: 24% off on average (our mark is 25%), and 5 are too large in size; the changes between them are 40% off (mark 50%), and 6 of 6 go the right way. This met our marks. r²SCAN+rVV10's surface energies with water, against 7 measured on powders: 62% off on average (our mark is 25%), and 0 are too large in size; the changes between them are 92% off (mark 50%), and 13 of 17 go the right way. This missed our marks. A search with twice the effort, from another seed, found a lower form, by over 0.02 J/m², in 3 of 34 films with an ending or moved ions that keep their phase. The largest gain was 0.09 J/m², or 8% of their mean surface energy. The records give the forms so found, but a film with no such start may have missed as much."], "members": [{"member": "HfO2", "note": "Some of its molecules are on no cation, and its levels depend on how those are turned, so they aren't compared.", "r²SCAN+rVV10": -193.7, "r²SCAN": -190.5, "PBEsol": -212.4, "LDA": -341.1, "one-shot HSE06": -138.5}, {"member": "ZrO2", "note": "Some of its molecules are on no cation, and its levels depend on how those are turned, so they aren't compared.", "r²SCAN+rVV10": -191.6, "r²SCAN": -187.2, "PBEsol": -206.3, "LDA": -331.7, "one-shot HSE06": -136.0}, {"member": "Hf0.5Zr0.5O2", "note": "Some of its molecules are on no cation, and its levels depend on how those are turned, so they aren't compared.", "r²SCAN+rVV10": -192.6, "r²SCAN": -188.7, "PBEsol": -209.5, "LDA": -336.8, "one-shot HSE06": -137.4}], "agreement": {"margin": 3.0, "all methods": {"on_each_member's_sign": {"agree": 3, "disagree": 0}, "on_each_pair's_order": {"agree": 0, "disagree": 0, "too_close_to_tell": 3}}, "r²SCAN against r²SCAN+rVV10": {"on_each_member's_sign": {"agree": 3, "disagree": 0}, "on_each_pair's_order": {"agree": 0, "disagree": 0, "too_close_to_tell": 3}, "mean_difference": 3.83, "mean_absolute_difference_as_percent_of_the_mean_size": 2.0, "mean_absolute_difference_in_changes_between_members_as_percent_of_their_mean_size": null}, "PBEsol against r²SCAN+rVV10": {"on_each_member's_sign": {"agree": 3, "disagree": 0}, "on_each_pair's_order": {"agree": 0, "disagree": 0, "too_close_to_tell": 3}, "mean_difference": -16.8, "mean_absolute_difference_as_percent_of_the_mean_size": 8.7, "mean_absolute_difference_in_changes_between_members_as_percent_of_their_mean_size": null}, "LDA against r²SCAN+rVV10": {"on_each_member's_sign": {"agree": 3, "disagree": 0}, "on_each_pair's_order": {"agree": 0, "disagree": 0, "too_close_to_tell": 3}, "mean_difference": -144.0, "mean_absolute_difference_as_percent_of_the_mean_size": 74.7, "mean_absolute_difference_in_changes_between_members_as_percent_of_their_mean_size": null}, "one-shot HSE06 against r²SCAN+rVV10": {"on_each_member's_sign": {"agree": 3, "disagree": 0}, "on_each_pair's_order": {"agree": 0, "disagree": 0, "too_close_to_tell": 3}, "mean_difference": 55.3, "mean_absolute_difference_as_percent_of_the_mean_size": 28.7, "mean_absolute_difference_in_changes_between_members_as_percent_of_their_mean_size": null}}}, {"quantity": "the energy of the change from the bare film, against free H2O at 0 K, in eV for each (H2O taken up)", "methods_and_checks": ["Single points, in VASP unless another code is named, on r²SCAN+rVV10 structures that the learned potential PET-MAD searched, at 0 K with static nuclei. One-shot HSE06 is HSE06's energy and levels on r²SCAN+rVV10's orbitals, without self-consistency. r²SCAN+rVV10's adsorption energies of water, with no vibrations, against 10 heats measured on oxides' powders: 39% off on average (our mark is 25%), and 10 are too large in size; the changes between them are 59% off (mark 50%), and 26 of 33 go the right way. This missed our marks. r²SCAN+rVV10's adsorption energies of water and ammonia, with no vibrations, against 6 from thermal desorption off single faces of TiO2 and MgO: 24% off on average (our mark is 25%), and 5 are too large in size; the changes between them are 40% off (mark 50%), and 6 of 6 go the right way. This met our marks. r²SCAN+rVV10's surface energies with water, against 7 measured on powders: 62% off on average (our mark is 25%), and 0 are too large in size; the changes between them are 92% off (mark 50%), and 13 of 17 go the right way. This missed our marks. A search with twice the effort, from another seed, found a lower form, by over 0.02 J/m², in 3 of 34 films with an ending or moved ions that keep their phase. The largest gain was 0.09 J/m², or 8% of their mean surface energy. The records give the forms so found, but a film with no such start may have missed as much."], "members": [{"member": "HfO2", "note": "Some of its molecules are on no cation, and its levels depend on how those are turned, so they aren't compared.", "r²SCAN+rVV10": -1.511, "r²SCAN": -1.364, "PBEsol": -1.329, "LDA": -1.698, "one-shot HSE06": -1.173}, {"member": "ZrO2", "note": "Some of its molecules are on no cation, and its levels depend on how those are turned, so they aren't compared.", "r²SCAN+rVV10": -1.413, "r²SCAN": -1.271, "PBEsol": -1.238, "LDA": -1.603, "one-shot HSE06": -1.097}, {"member": "Hf0.5Zr0.5O2", "note": "Some of its molecules are on no cation, and its levels depend on how those are turned, so they aren't compared.", "r²SCAN+rVV10": -1.461, "r²SCAN": -1.317, "PBEsol": -1.284, "LDA": -1.651, "one-shot HSE06": -1.135}], "agreement": {"margin": 0.03, "all methods": {"on_each_member's_sign": {"agree": 3, "disagree": 0}, "on_each_pair's_order": {"agree": 3, "disagree": 0}}, "r²SCAN against r²SCAN+rVV10": {"on_each_member's_sign": {"agree": 3, "disagree": 0}, "on_each_pair's_order": {"agree": 3, "disagree": 0}, "mean_difference": 0.144, "mean_absolute_difference_as_percent_of_the_mean_size": 9.9, "mean_absolute_difference_in_changes_between_members_as_percent_of_their_mean_size": 5.1}, "PBEsol against r²SCAN+rVV10": {"on_each_member's_sign": {"agree": 3, "disagree": 0}, "on_each_pair's_order": {"agree": 3, "disagree": 0}, "mean_difference": 0.178, "mean_absolute_difference_as_percent_of_the_mean_size": 12.2, "mean_absolute_difference_in_changes_between_members_as_percent_of_their_mean_size": 7.1}, "LDA against r²SCAN+rVV10": {"on_each_member's_sign": {"agree": 3, "disagree": 0}, "on_each_pair's_order": {"agree": 3, "disagree": 0}, "mean_difference": -0.189, "mean_absolute_difference_as_percent_of_the_mean_size": 12.9, "mean_absolute_difference_in_changes_between_members_as_percent_of_their_mean_size": 3.1}, "one-shot HSE06 against r²SCAN+rVV10": {"on_each_member's_sign": {"agree": 3, "disagree": 0}, "on_each_pair's_order": {"agree": 3, "disagree": 0}, "mean_difference": 0.327, "mean_absolute_difference_as_percent_of_the_mean_size": 22.3, "mean_absolute_difference_in_changes_between_members_as_percent_of_their_mean_size": 22.4}}}, {"quantity": "the mean surface stress, in N/m", "methods_and_checks": ["Single points, in VASP unless another code is named, on r²SCAN+rVV10 structures that the learned potential PET-MAD searched, at 0 K with static nuclei. One-shot HSE06 is HSE06's energy and levels on r²SCAN+rVV10's orbitals, without self-consistency. It hasn't been checked against measurements. A search with twice the effort, from another seed, found a lower form, by over 0.02 J/m², in 3 of 34 films with an ending or moved ions that keep their phase. The largest gain was 0.09 J/m², or 8% of their mean surface energy. The records give the forms so found, but a film with no such start may have missed as much."], "members": [{"member": "HfO2", "note": "Some of its molecules are on no cation, and its levels depend on how those are turned, so they aren't compared.", "r²SCAN+rVV10": 0.21}, {"member": "ZrO2", "note": "Some of its molecules are on no cation, and its levels depend on how those are turned, so they aren't compared.", "r²SCAN+rVV10": 0.39}, {"member": "Hf0.5Zr0.5O2", "note": "Some of its molecules are on no cation, and its levels depend on how those are turned, so they aren't compared.", "r²SCAN+rVV10": 0.27}]}]}